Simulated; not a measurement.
{"formula": "Sb2S3", "space_group": "Pnma", "property": "the phonon spectrum, its stability, and the vibrational entropy and zero-point energy", "method": {"name": "harmonic phonons, starting from the crystal as relaxed in r²SCAN+rVV10", "program": "dft", "settings": {"functional": "PBEsol"}, "run_in": "PBEsol", "as_run": ["The crystal was first relaxed again in that method, from 24.73 to 23.62 Å³ per atom. That method has no dispersion forces, so the low modes that move whole layers, chains or molecules are unsure.", "The LO–TO splitting is from Born charges and ε∞ found by perturbation theory with PBEsol."], "by_quantity": ["standard entropy: PBEsol, harmonic, at 298 K, on the crystal relaxed again in that", "heat capacity: PBEsol, harmonic, at constant volume, at 298 K, on the crystal relaxed again in that", "highest phonon at Γ without LO–TO splitting: PBEsol, harmonic, on the crystal relaxed again in that"], "in_general": "Force constants come from frozen waves, after relaxing the crystal again if the functional is another, and the LO–TO splitting from Born charges. Anharmonicity is left out, so a structure that heat keeps stable can have imaginary modes. Soft modes depend strongly on the cell, and therefore on the functional. Nine in ten simple crystals' entropies lie within 6% of measured ones (76 tests; CRC Handbook; Robie and Hemingway, 1995). The DFT code gives the forces and Born charges. Our own scripts find the force constants and frequencies at the calculated wavevectors. phonopy interpolates between them, and the scripts sum over its modes."}, "notes": ["Dispersion: every mode's frequency in cm⁻¹ along three lines from Γ, in the reciprocal axes of the conventional cell, up to the wave that doubles the primitive cell. A point with * is interpolated. At ζ = 0 the modes have the field of a long wave along that line. On a superlattice under 10 Å across, a low mode with * can be off by half or more, as one was in HfVGe."], "caution": "Some of these results are doubtful; see the notes after them.", "values": {"has_no_imaginary_phonon_by_PBEsol": true, "lowest_optical_phonon_at_Γ_(negative_if_imaginary)_by_PBEsol_in_cm⁻¹": 24, "highest_phonon_at_Γ_without_the_LO_shift_by_PBEsol_in_cm⁻¹": 324, "lowest_phonon_among_the_waves_that_double_the_cell_(negative_if_imaginary)_by_PBEsol_in_cm⁻¹": 17, "most_imaginary_phonon_(negative_or_0_if_there_is_none)_by_PBEsol_in_cm⁻¹": 0, "top_of_the_phonon_spectrum_by_PBEsol_in_cm⁻¹": 325, "mean_phonon_frequency_by_PBEsol_in_cm⁻¹": 166, "ratio_of_the_lowest_phonon_gap's_upper_edge_to_its_lower_(1_if_there_is_no_gap)_by_PBEsol": 1, "zero-point_energy_by_PBEsol_in_meV_per_atom": 30.9, "vibrational_entropy_at_298_K_by_PBEsol_in_J/(K·mol_of_atoms)": 35.7, "harmonic_heat_capacity_at_298_K_by_PBEsol_in_J/(K·mol_of_atoms)": 23.4}, "structure": {"cell": {"a": 11.479, "b": 3.842, "c": 11.214}, "sites": [["Sb", "4c", 0.0289, 0.25, 0.1732], ["Sb", "4c", 0.3526, 0.25, 0.965], ["S", "4c", 0.0496, 0.25, 0.6223], ["S", "4c", 0.2046, 0.25, 0.3091], ["S", "4c", 0.376, 0.25, 0.5608]], "relaxed_in": "r²SCAN+rVV10", "starting_structure": "a measured one from the Crystallography Open Database"}, "notes_on_the_results": {"notes": ["Harmonic phonons with PBEsol, by frozen waves at 8 distinct wavevectors, interpolated by phonopy from a superlattice that is at least 7 Å across. The crystal was first relaxed again in that method, from 24.73 to 23.62 Å³ per atom. That method has no dispersion forces, so the low modes that move whole layers, chains or molecules are unsure. The LO–TO splitting is from Born charges and ε∞ found by perturbation theory with PBEsol.", "Structure in PBEsol: {\"group\": \"Pnma\", \"cell\": {\"a\": 11.29, \"b\": 3.83, \"c\": 10.924}, \"sites\": [[\"Sb\", \"4c\", 0.0247, 0.25, 0.174], [\"Sb\", \"4c\", 0.3475, 0.25, 0.9675], [\"S\", \"4c\", 0.0484, 0.25, 0.6266], [\"S\", \"4c\", 0.2096, 0.25, 0.3086], [\"S\", \"4c\", 0.3744, 0.25, 0.5578]]} Neighbours: Sb1 has 6 S (3 at 2.55 to 2.56 and 3 at 3.02 to 3.05 Å) [1 more S at 3.56 Å]. Sb2 has 7 S (5 at 2.49 to 2.84 and 2 at 3.30 Å). S1 has 5 Sb (1 at 2.49, 2 at 2.84 and 2 at 3.02 Å). S2 has 3 Sb (1 at 2.55 and 2 at 2.66 Å). S3 has 5 Sb (2 at 2.56, 1 at 3.05 and 2 at 3.30 Å, the nearest two 97° apart). The shortest Sb–Sb distance is 3.83 Å.", "Stability: no mode is imaginary at the wavevectors that were calculated. Between them the interpolation dips to 14i cm⁻¹ in a few modes, which is probably its own error. Calculated directly at q = (0, 1/8, 0), where it gave 10i, the lowest mode is 18 cm⁻¹. Here q is in the reciprocal axes of the conventional cell.", "At Γ the optical modes are at 24, 34, 43, 45, 46, 47, 51, 56, 58, 64, 65, 65, 73, 74, 80, 87, 92, 101, 112, 119, 121, 124, 127, 130, 132, 159, 160, 184, 190, 193, 193, 198, 200, 203, 204, 204, 207, 218, 221, 228, 229, 241, 244, 251, 252, 252, 258, 264, 280, 282, 286, 294, 296, 296, 297, 309 and 324 cm⁻¹. That is without the field of a longitudinal wave, which raises no mode above the highest. No mode elsewhere is higher.", "On the zone's boundary, where a wave doubles the cell, the lowest mode at each point is 17 cm⁻¹ at q = (1/2, 0, 0), 29 cm⁻¹ at q = (0, 0, 1/2), 29 cm⁻¹ at q = (1/2, 0, 1/2), 51 cm⁻¹ at q = (0, 1/2, 0), 51 cm⁻¹ at q = (1/2, 1/2, 0), 53 cm⁻¹ at q = (0, 1/2, 1/2) and 53 cm⁻¹ at q = (1/2, 1/2, 1/2). The softest has 77% of its kinetic energy on Sb and 23% on S, and moves the atoms mostly along b. Sb moves furthest.", "The spectrum has no gap wider than 6 cm⁻¹.", "The mean frequency is 166 cm⁻¹. By element it is 101 for Sb and 210 for S. At 298 K the root-mean-square displacement along one axis, averaged over all directions, is 0.151 Å for Sb and 0.134 Å for S. No displacement here counts as a value, and each may be far off, since they rest on the longest waves, which the interpolation makes too soft.", "The zero-point energy is 30.9 meV per atom, and the vibrational free energy, with it, is −28 meV per atom at 298 K, −169 at 600 K and −415 at 1000 K. At 298 K the entropy is 35.7 and the heat capacity at constant volume 23.4 J/(K·mol of atoms), which is 94% of 3R. These leave out anharmonicity and thermal expansion.", "Along (ζ, 0, 0), ζ = 0: 0 (×3), 24, 35, 43, 45, 46, 47, 51, 56, 58, 64, 65, 65, 74, 76, 82, 87, 92, 100, 112, 119, 121, 124, 127, 130, 132, 159, 160, 184, 190, 193, 193, 198, 200, 204, 204, 207, 210, 218, 221, 228, 229, 244, 249, 251, 252, 252, 262, 264, 280, 282, 286, 294, 296, 296, 297, 322, 324; ζ = 1/4*: 10, 13, 18, 23, 32, 43, 43, 45, 47, 50, 56, 58, 64, 65, 65, 70, 79, 84, 85, 91, 103, 111, 121, 121, 125, 126, 129, 130, 159, 160, 185, 191, 191, 193, 199, 202, 203, 205, 207, 209, 219, 221, 228, 229, 244, 248, 251, 252, 254, 260, 267, 279, 282, 283, 294, 295, 298, 299, 323, 324; ζ = 1/2: 18 (×2), 24 (×2), 34 (×2), 44 (×2), 48 (×2), 57 (×2), 64 (×2), 66 (×2), 82 (×2), 88 (×2), 108 (×2), 123 (×2), 125 (×2), 127 (×2), 159 (×2), 188 (×2), 192 (×2), 202 (×2), 205 (×2), 207 (×2), 220 (×2), 228 (×2), 246 (×2), 252 (×2), 257 (×2), 273 (×2), 282 (×2), 294 (×2), 300 (×2), 323 (×2).", "Along (0, ζ, 0), ζ = 0: 0 (×3), 24, 34, 43, 45, 46, 47, 51, 58, 63, 64, 65, 65, 73, 74, 80, 87, 92, 100, 112, 121, 124, 127, 130, 132, 159, 160, 184, 190, 193, 193, 198, 200, 203, 204, 204, 205, 208, 218, 228, 229, 241, 244, 251, 252, 252, 258, 264, 272, 280, 282, 286, 294, 296, 296, 297, 309, 324; ζ = 1/4*: 32, 35, 39, 42, 44, 54, 62, 63, 71, 72, 76, 79, 83, 83, 89, 92, 93, 95, 104, 106, 114, 116, 117, 119, 126, 126, 148, 152, 171, 175, 178, 187, 199, 203, 207, 210, 213, 218, 219, 221, 222, 222, 224, 235 (×2), 239, 239, 244, 250, 251, 256, 261, 276, 281, 283, 290, 291, 296, 298, 302; ζ = 1/2: 51 (×2), 51 (×2), 59 (×2), 66 (×2), 72 (×2), 74 (×2), 78 (×2), 80 (×2), 103 (×2), 106 (×2), 123 (×2), 126 (×2), 135 (×2), 136 (×2), 158 (×2), 174 (×2), 197 (×2), 201 (×2), 217 (×2), 218 (×2), 222 (×2), 223 (×2), 233 (×2), 239 (×2), 246 (×2), 253 (×2), 276 (×2), 284 (×2), 293 (×2), 296 (×2).", "Along (0, 0, ζ), ζ = 0: 0 (×3), 24, 34, 43, 45, 46, 50, 51, 56, 58, 64, 65, 66, 73, 74, 80, 92, 100, 112, 113, 119, 121, 127, 130, 132, 159, 160, 160, 184, 190, 193, 193, 198, 203, 204, 204, 207, 218, 221, 225, 228, 229, 241, 250, 251, 252, 258, 264, 280, 282, 283, 290, 294, 296, 296, 297, 309, 325; ζ = 1/4*: 15, 19, 26, 27, 34, 42, 43, 45, 48, 50, 54, 55, 65, 66, 66, 73, 73, 74, 97, 101, 112, 113, 119, 120, 129, 130, 139, 157, 162, 163, 186, 191, 192, 192, 197, 201, 206, 207, 208, 220, 221, 222, 227, 228, 242, 246, 252, 253, 259, 264, 278, 281, 285, 290, 293, 295, 298, 301, 310, 322; ζ = 1/2: 29 (×2), 30 (×2), 39 (×2), 44 (×2), 50 (×2), 52 (×2), 65 (×2), 67 (×2), 73 (×2), 96 (×2), 113 (×2), 124 (×2), 130 (×2), 150 (×2), 165 (×2), 189 (×2), 191 (×2), 197 (×2), 207 (×2), 215 (×2), 222 (×2), 227 (×2), 243 (×2), 253 (×2), 263 (×2), 277 (×2), 289 (×2), 293 (×2), 300 (×2), 315 (×2)."], "on_the_method": {"caveats": ["Harmonic phonons with PBEsol, by frozen waves at 8 distinct wavevectors, interpolated by phonopy from a superlattice that is at least 7 Å across. The crystal was first relaxed again in that method, from 24.73 to 23.62 Å³ per atom. That method has no dispersion forces, so the low modes that move whole layers, chains or molecules are unsure.", "Stability: no mode is imaginary at the wavevectors that were calculated. Between them the interpolation dips to 14i cm⁻¹ in a few modes, which is probably its own error."]}}, "run_times": {"this_calculation": ["PBEsol single point, 23 runs (20 atoms): from 8 s (20 k-points) to 68 s (48 k-points) on 4 vCPUs, summing to 15 min.", "PBEsol single point, 70 runs: from 15 s (40 atoms, 24 k-points) to 21 min (160 atoms, 9 k-points) on 16 vCPUs, summing to 2.4 h.", "PBEsol relaxation (20 atoms, 20 k-points, 10 steps): 1.7 min on 4 vCPUs (Intel Xeon).", "PBEsol relaxation (20 atoms, 90 k-points, 4 steps): 61 s on 16 vCPUs (Intel Xeon).", "PBEsol single point with band energies (20 atoms, 20 k-points, bands at 59 k-points): 8 s on 16 vCPUs (AMD EPYC).", "PBEsol single point with band energies, 3 runs (20 atoms, 20 k-points): from 10 s (bands at 13 k-points) to 38 s (bands at 25 k-points) on 4 vCPUs, summing to 84 s.", "PBEsol DFPT permittivity and Born charges with their ground state, 2 runs (20 atoms): 7.8 min (48 k-points, 256-point k-mesh for the field's response in a reduced basis) and 22 min (216 k-points, 864-point k-mesh for the field's response in a reduced basis) on 16 vCPUs (Intel Xeon).", "phonopy, phonon spectrum and thermal properties from given force constants (20 atoms): 4 s on 4 vCPUs (AMD EPYC).", "phonopy, phonon dispersion from given force constants (20 atoms): 2 s on 4 vCPUs (AMD EPYC).", "Together these used 47 vCPU-hours."]}}